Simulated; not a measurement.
{"formula": "InAl3N4", "space_group": "Cm", "property": "band gap under pressure", "method": {"name": "r²SCAN, from cells of slightly less and more volume with the shape and atoms relaxed, at 0 K", "program": "dft", "known_error": "In our tests of r²SCAN on nine mostly stiff crystals without moments, the gap's dE/d ln V was on average 1.0 eV from the measured one and its dE/dP 7 meV per GPa, though a soft crystal's error per GPa can be many times that."}, "notes": ["The remaining notes are on the crystal's structure and ground state.", "The gap in r²SCAN is typically 20 to 30% too narrow, by our tests."], "structure": {"cell": {"a": 11.774, "b": 3.202, "c": 5.575, "beta": 117.84}, "sites": [["In", "2a", 0, 0, 0], ["Al", "2a", 0.2443, 0, 0.5813], ["Al", "2a", 0.4968, 0, 0.5036], ["Al", "2a", 0.7546, 0, 0.0932], ["N", "2a", 0.2037, 0, 0.2049], ["N", "2a", 0.4232, 0, 0.734], ["N", "2a", 0.6861, 0, 0.6944], ["N", "2a", 0.9375, 0, 0.2983]], "relaxed_in": "r²SCAN", "starting_structure": "an ordered model of a disordered alloy, made by putting other elements into a structure from the Materials Project or the Crystallography Open Database and relaxing it with the learned potential PET-OMat"}, "values": {"gap_slope_with_pressure_meV_per_GPa": 27.3, "gap_slope_with_log_volume_eV": -5.16, "least_direct_gap_slope_with_log_volume_eV": -5.16, "hydrostatic_bulk_modulus_GPa": 189}, "ground_state": {"method": "r²SCAN", "program": "dft", "energy_above_hull_meV_per_atom": 85, "band_gap_eV": 2.75, "magnetic_order": "none"}, "notes_on_the_results": {"notes": ["With 2% less and more volume (steps of 0.02 in ln V), and the shape and atoms relaxed, the pressure changes by +3.92 and −3.63 GPa, which is a bulk modulus of 189 GPa. Each 1% of volume changes a by 0.34%, b by 0.34% and c by 0.33%, and the angles too.", "The r²SCAN gap changes by +103 meV when squeezed and by −104 meV when stretched, so dE/d ln V is −5.16 eV and dE/dP is 27.3 meV per GPa.", "The gap stays direct, so the least direct gap has nearly the same slope."]}, "run_times": {"this_property": ["r²SCAN relaxation in a fixed cell, 7 runs (8 atoms, 432 k-points): from 5 s (1 step) to 12 s (4 steps) on 16 vCPUs (AMD EPYC), summing to 58 s.", "r²SCAN single point with band energies, 3 runs (8 atoms, 96 k-points): from 6 s (bands at 60 k-points) to 9 s (bands at 85 k-points) on 4 vCPUs (AMD EPYC), summing to 22 s.", "Together these used 17 vCPU-minutes."]}}